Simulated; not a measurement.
{"formula": "CdSiAs2", "space_group": "I-42d", "property": "self-trapping of a carrier as a small polaron", "of": {"carrier": "electron"}, "method": {"name": "r²SCAN supercell at one k-point, searched from several distortions in PBEsol, with the carrier's self-interaction avoided by taking its energy from an orbital of the distorted, neutral cell and its forces from a run with a twentieth of it", "program": "VASP 6.6.1, with our DFT code for the permittivities", "known_error": "In 34 cases in oxides and halides, of which only three were free holes, it agreed with measurement on whether a carrier traps itself."}, "notes": ["A starting distortion around a single atom was calculated for Si and Cd, and for no other element."], "structure": {"cell": {"a": 5.918, "c": 10.937}, "sites": [["Cd", "4a", 0, 0, 0], ["Si", "4b", 0, 0, 0.5], ["As", "8d", 0.2905, 0.25, 0.125]], "relaxed_in": "r²SCAN", "starting_structure": "a calculated one from the Materials Project"}, "values": {"trapping_energy_eV": 0.0}, "ground_state": {"method": "r²SCAN", "program": "our DFT code", "energy_above_hull_meV_per_atom": 0, "magnetic_order": "none"}, "notes_on_the_results": {"notes": ["The supercell has 48 atoms, and its images lie 10.8 Å apart. In that cell, at one mean-value k-point, away from Γ, VASP relaxed three starting distortions with PBEsol, in which none bound the electron, and then the likeliest of them with r²SCAN. In r²SCAN, at that k-point, the undistorted cell's lowest empty orbital is 39% on As, 36% on Cd and 25% on Si, counting only what lies within spheres about the atoms, which would miss much of it if it is s-like.", "No self-trapped electron was found. From the likeliest starting structure it spread too far to count as localised in both functionals, even when the forces that it exerts on the atoms were artificially increased. So the trapping energy is given as 0. A large polaron, wider than the cell, isn't ruled out.", "The remaining notes are on the crystal's structure and ground state.", "At its size, the gap in r²SCAN is typically 20 to 40% too narrow, by our tests, and can be under half the real one."]}, "run_times": {"this_property": ["Our DFT code, r²SCAN single point (8 atoms, 75 k-points): 4 s on 4 vCPUs (AMD EPYC).", "Our DFT code, r²SCAN DFPT Γ-point phonons, permittivity and Born charges with their ground state (8 atoms, 147 k-points, 147-point k-mesh for the density and further k-points of its own for the field's response): 3.1 min on 4 vCPUs (Intel Xeon 6975P-C)."]}}